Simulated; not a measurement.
{"formula": "K3Sc(PO4)2", "space_group": "P-3", "property": "refractive index and optical absorption", "method": {"name": "r²SCAN by independent particles, moved to HSE06's gap, without excitons, local fields, phonons or spin–orbit coupling", "program": "dft", "known_error": "In our tests on 54 crystals with direct gaps over 1.2 eV, it missed the refractive index measured below the gap by 3% on average, while Abbe numbers were about a quarter too high, and absorption near the edge was often only half the measured."}, "notes": ["The onsets share the error of HSE06's gap. In our tests on 19 crystals other than halides to which it gave over 6 eV, HSE06 missed the measured gap, mostly an edge of absorption, by 0.65 eV on average, and was usually too narrow.", "The remaining notes are on the crystal's structure and ground state.", "The gap in r²SCAN is typically 20 to 30% too narrow, by our tests."], "structure": {"cell": {"a": 9.456, "c": 7.57}, "sites": [["K", "1a", 0, 0, 0], ["K", "2d", "1/3", "2/3", 0.0074], ["K", "6g", 0.0018, 0.3345, 0.2561], ["Sc", "1b", 0, 0, 0.5], ["Sc", "2d", "1/3", "2/3", 0.5321], ["P", "6g", 0.0119, 0.672, 0.273], ["O", "6g", 0.0069, 0.1832, 0.6603], ["O", "6g", 0.0657, 0.6996, 0.082], ["O", "6g", 0.1444, 0.6624, 0.3861], ["O", "6g", 0.1535, 0.4878, 0.7017]], "relaxed_in": "r²SCAN", "starting_structure": "a measured one from the Crystallography Open Database"}, "values": {"refractive_index_at_long_wavelengths": 1.63, "electronic_permittivity": 2.65, "refractive_index_at_589_nm": 1.64, "refractive_index_at_589_nm_by_polarisation": {"across c": 1.65, "along c": 1.63}, "birefringence_at_long_wavelengths": 0.014, "birefringence_at_589_nm": 0.015, "abbe_number": 61, "onset_of_direct_absorption_at_1_per_μm_eV": 6.54, "onset_above_band_gap_eV": 0.15, "onset_of_direct_absorption_at_10_per_μm_eV": 6.67, "direct_absorption_at_589_nm_per_μm": 0, "efficiency_of_an_ideal_solar_cell_0.5_μm_thick_by_direct_absorption_percent": 0.0}, "ground_state": {"method": "r²SCAN", "program": "dft", "energy_above_hull_meV_per_atom": 0, "magnetic_order": "none"}, "notes_on_the_results": {"notes": ["Every transition is moved up by 1.44 eV, which makes the least direct gap 6.46 eV, as in HSE06. The band gap in HSE06 is 6.39 eV, and without phonons nothing is absorbed between the two.", "The transition across r²SCAN's least direct gap, at A, is forbidden or nearly so: its Kane energy 2|p|²/m is under 0.01 eV. The first transition at that point whose mean Kane energy is 1 eV or more lies 0.65 eV higher.", "The polarisations' onsets lie close together: their spread, from where one reaches 1 per μm to where all do, is 0.02 eV.", "Up to 13 eV, the mean ε₂, smoothed by 0.1 eV, has peaks of 2.1 at 7.2 eV, 1.4 at 8.5 eV and 2.7 at 10.6 eV."]}, "run_times": {"this_property": ["HSE06 single point with band energies (42 atoms, 9 k-points, bands at 4 k-points): 50 s on 16 vCPUs (AMD EPYC).", "r²SCAN single point with independent-particle optics (42 atoms, 36 k-points, 284 bands, k·p interpolation between the k-points): 39 s on 16 vCPUs (AMD EPYC).", "r²SCAN single point with independent-particle optics (42 atoms, 36 k-points, 1 k-point for the optics, 94 empty bands): 21 s on 16 vCPUs (AMD EPYC).", "Together these used 29 vCPU-minutes."]}}